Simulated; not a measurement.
{"formula": "Zr6Rh7Al16", "space_group": "Fm-3m", "property": "vacancy", "of": {"defect": "Rh vacancy", "site": ["Rh", "4a", 0, 0, 0], "charge": 0}, "method": {"name": "r²SCAN supercell, relaxed in a fixed cell", "program": "dft", "known_error": "In 25 pure metals the vacancy's energy was 0.3 eV from the measured one on average and up to 1.1 eV off; no alloy or metallic compound was checked, and of magnetic compounds only two oxides, whose O vacancies were 0.3 and 0.9 eV too high."}, "notes": ["It is in a ferromagnetic supercell of 58 atoms that repeats every 8.7 Å.", "In the compound the chemical potential of Rh is at most its element's, and wherever it is lower, the vacancy costs less by as much.", "An element's sites are numbered in the order in which the structure lists them."], "caution": "The crystal's structure or ground state is in some doubt; see the notes after the results.", "structure": {"cell": {"a": 12.273}, "sites": [["Zr", "24e", 0.3102, 0, 0], ["Rh", "4a", 0, 0, 0], ["Rh", "24d", 0, 0.25, 0.25], ["Al", "32f", 0.1195, 0.1195, 0.1195], ["Al", "32f", 0.3355, 0.3355, 0.3355]], "relaxed_in": "r²SCAN", "starting_structure": "a calculated one from the Materials Project"}, "values": {"formation_energy_with_its_atom_put_in_its_element_eV": 3.15, "the_same_with_no_atom_moved_eV": 3.23, "element_as": "fcc Rh (space group Fm-3m)", "change_of_net_moment_muB": -0.3}, "ground_state": {"method": "r²SCAN", "program": "dft", "energy_above_hull_meV_per_atom": 0, "magnetic_order": "ferromagnetic", "kind_of_order_is_decided_in_this_method": false}, "notes_on_the_results": {"notes": ["Of the sites that DFT relaxed, the cheapest is Rh1.", "Relaxing moves the nearest atoms: 8 Al by 0.03 Å inwards.", "A learned potential (PET-OMat) gave DFT its first guesses, and found no other low minimum by pushing the atoms around this vacancy. Also relaxed: Rh2, 0.21 eV higher (its largest move is Zr's 0.20 Å). That comparison is only on the relaxation's coarser k-points.", "The remaining notes are on the crystal's structure and ground state.", "The magnetic order is undecided, since a rougher run with opposed spins, which are slight within the atomic spheres, ended near or below parallel spins and wasn't followed up. DFT often gives a metal weak moments that the real one lacks, so this one's may not be real."]}, "run_times": {"this_property": ["The learned potential PET-OMat, relaxations of a supercell with a vacancy (57 atoms, 2 defect positions): 39 s on 16 vCPUs (AMD EPYC).", "r²SCAN relaxation in a fixed cell, 4 runs (25 k-points, spin-polarised): from 34 s (58 atoms, 4 steps) to 62 s (57 atoms, 5 steps) on 16 vCPUs (AMD EPYC), summing to 2.9 min.", "r²SCAN single point, 4 runs: from 14 s (57 atoms, 25 k-points) to 1.9 min (57 atoms, 200 k-points, spin-polarised) on 16 vCPUs (AMD EPYC), summing to 3.7 min.", "r²SCAN single point (29 atoms, 50 k-points, spin-polarised): 45 s on 4 vCPUs (AMD EPYC).", "Together these used 2.0 vCPU-hours.", "Its runs, timed or not, include those on the perfect crystal, but not any shared ones behind its element's energy."]}}